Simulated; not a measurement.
{"formula": "Ba2YInTe5", "space_group": "Cmc2_1", "property": "the band gap in the modified Becke–Johnson potential, a semilocal stand-in for a hybrid", "method": {"name": "the mBJ potential, starting from the crystal as relaxed in r²SCAN+rVV10", "program": "VASP 6.6.1", "run_in": "mBJ", "in_general": "Tran and Blaha's potential (2009) is made for gaps. It is self-consistent on the ground state's structure and magnetic order, without spin–orbit coupling. In our tests against measured gaps, it erred by 0.2 eV without bias for 29 common s–p semiconductors, where r²SCAN was 0.55 too low. mBJ averaged 0.7 too low for wide-gap insulators, 0.4 for empty d shells and 1.3 for copper(I). Open d shells can be far off. VASP gives the potential and its levels, and our own scripts find the band edges.", "caveats": ["The authors of mBJ fitted its two parameters to the measured band gaps of 23 solids, and this crystal may have been among them."]}, "structure": {"cell": {"a": 4.545, "b": 20.228, "c": 14.189}, "sites": [["Ba", "4a", 0, 0.1191, 0], ["Ba", "4a", 0, 0.1304, 0.3663], ["Y", "4a", 0, 0.2088, 0.6642], ["In", "4a", 0, 0.444, 0.249], ["Te", "4a", 0, 0.049, 0.6316], ["Te", "4a", 0, 0.2922, 0.0207], ["Te", "4a", 0, 0.3097, 0.3174], ["Te", "4a", 0, 0.3563, 0.681], ["Te", "4a", 0, 0.4956, 0.921]], "relaxed_in": "r²SCAN+rVV10", "starting_structure": "a measured one from the Crystallography Open Database"}, "values": {"band_gap_in_mBJ_in_eV": 1.21, "excess_of_the_least_direct_gap_over_the_band_gap_in_mBJ_in_eV": 0}, "notes_on_the_results": {"notes": ["Band gap in mBJ, by VASP, on the structure that r²SCAN+rVV10 gave: 1.21 eV, direct, at Γ.", "The potential's strength c, which follows from the cell's mean of |∇ρ|/ρ, is 1.20. Becke and Johnson's own potential has c = 1.", "Band gap in r²SCAN+rVV10 itself, by our DFT code in the ground state: 1.06 eV, direct, at Γ."]}, "run_times": {"this_calculation": ["VASP, mBJ ground state and band-edge search (18 atoms, 20 k-points): 15 min on 16 vCPUs (AMD EPYC)."]}}